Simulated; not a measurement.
{"title": "HCl turning OH into H₂O, on AlN(0001), with OH on three in four of the top Al atoms and H₂O on the rest", "sort": "an anion's removal by an acid", "process": "chemical etching, by neutral molecules or atoms in a vacuum, with no ions, light or solvent", "equation": "*Al + *OH + HCl(g) → *Al–Cl + H₂O(g)", "notation": "A star marks an atom that is bound to the rest of the solid, a dot a dangling bond, and (g) one molecule or atom in the gas.", "surface": "AlN(0001), with OH on three in four of the top Al atoms and H₂O on the rest.", "molecules": ["HCl, hydrogen chloride"], "series": [{"series": "A molecule parts over two of the surface's atoms (the proton's relay: none; the surface: AlN(0001), with OH on three in four of the top Al atoms and H₂O on the rest; the atoms to which its halves are drawn: Al and OH)", "what_changes": "the etchant", "here": "HCl"}, {"series": "A molecule parts over two of the surface's atoms (the etchant: HCl; the surface: AlN(0001), with OH on three in four of the top Al atoms and H₂O on the rest; the atoms to which its halves are drawn: Al and OH)", "what_changes": "the proton's relay", "here": "none"}, {"series": "A molecule parts over two of the surface's atoms (the etchant: HCl; the proton's relay: none; the atoms to which its halves are drawn: a cation and OH)", "what_changes": "the surface and its site", "here": "AlN(0001), with OH on three in four of the top Al atoms and H₂O on the rest; Al and OH"}], "method": {"slab": "The slab was cut from the bulk crystal, with 4 bilayers, and H on three in four of the back's N atoms, which fills its bands. The lowest 2 bilayers and those H are held. The top's arrangement is the lowest in DFT of several that annealing with the learned potential PET-MAD-S proposed. For this record DFT relaxed all but the 57 held atoms of the slab's 132 (Al₄₈N₄₈H₂₄O₁₂), in a periodic cell of 10.75 by 10.75 Å at 120° (1.00 nm²) that is 27.5 Å high. The cell's sides and the held atoms' places were set beforehand, with our DFT code, another plane-wave PAW code.", "dft": "Plane-wave PAW DFT in VASP 6.6.1, with a cutoff of 500 eV, the Γ point alone, Gaussian smearing of 0.01 eV and a dipole correction. Each gas is one molecule in a box, at the same cutoff. The PAW datasets are VASP's Al, Cl_h, H_GW, N_GW_new and O_GW_new, whose projectors are applied in real space on slabs. Structures were converged on r²SCAN+rVV10's own forces, to 0.03 eV/Å unless a doubt says otherwise, by our optimiser, in which a learned potential only chooses the next point. Each energy is then a single point from a fresh start, with its total moment held at a whole number. Where a closed shell on a slab had orbitals that polarise easily, or a narrow gap, a start with opposed moments was tried too, and a triplet if that won, if the gap was narrow or, in r²SCAN+rVV10, if one atom had filled and empty levels close together. A molecule with a small gap was tried at other total moments. Other methods began from r²SCAN+rVV10's moments, and on a slab kept an open shell's total. The lowest state is given, and that search can miss a lower one. The values in HSE06-D3(BJ), rev-vdW-DF2 and RPBE are such single points on r²SCAN+rVV10's structures, and not those methods' own minima or saddles. RPBE has no dispersion term, so can put a state that dispersion binds, as it does a large adsorbed molecule, far too high. Short launches in RPBE start each run, seed its spins, and print the charges of r²SCAN+rVV10's orbitals, which they then hold still. Their energies and forces, of which VASP can warn, aren't used. HSE06's exact exchange is on VASP's coarser grid (PRECFOCK = Fast), which by an estimate puts about 1% of such cases off by 0.02 to 0.05 eV, or over 10% of a small value.", "search": "Paths were searched with the potential PET-MAD (PET-MAD-S 1.6, learned from r²SCAN without spin), with D3(BJ) added. From 6 choices of reacting atoms it relaxed 220 poses with the bonds half made, tried to climb from 27 of them to saddles, and drove the bonds from 16 other starts, and found 7 paths, repeats included. The choices were of these sorts: over two bonded atoms; over two atoms that aren't bonded. 6 of the lowest paths were then tried in DFT. The record gives one that runs downhill from the gas if there is one, and otherwise the lowest, preferring those without side reactions. Each saddle has a negative curvature in DFT, and was followed down on both sides. A lower path, or another reaction altogether, may exist. Any barrier between the gas and the path's start wasn't searched for in DFT. Beside those counts, a second search from 40 new starts, with another learned potential, offered DFT two further paths. The path that is given came from it. The lowest product was also sought by a second search, from new starts.", "zero_point_terms": "They are harmonic, from the vibrations of 13 atoms at and around the reacting bonds, with all the others held. DFT's are from central differences of 0.03 Å, which soften the turning of an X–H, so that a free H₂'s or HF's reads up to about 200i cm⁻¹. "}, "known_errors": ["This sort of step hasn't been checked against measurements. Where 17 saddles from the same search were set against experiments, mostly for small molecules on silicon and metals, r²SCAN+rVV10's energy from the gas was off by 0.38 eV on average (70% of their mean size), and too low in 16. These checks, and any counts of repeated searches, are from calculations in our DFT code, another code. The quickest 26 of 28 steps that were searched afresh in both codes had the same sort of outcome, though in one a search found only a part of the path. Their r²SCAN+rVV10 barriers and other energies differed by a mean 0.018 eV (under 2%), and by at most 0.05 eV but for two reaction energies (0.13 and 0.28 eV), whose searches probably found different products. The other 2 weren't compared.", "In a random 44 steps with a whole barrier, a harder search from another seed moved that by a mean 0.04 eV (3%), and lowered no highest saddle by over 0.05 eV, but in two it found only a barrier 0.3 or 0.5 eV (5 or 48%) higher. Of eight with a partial or stray path, it lowered one by 1.05 eV (75% of those barriers' mean). Of 11 with no barrier, it gave a saddle in one. ", "Energies are electronic ones, extrapolated to no smearing, with no zero-point, thermal or entropy terms and no spin–orbit coupling. They hold for this slab and coverage, and the slab's size wasn't varied for this case."], "doubts": ["Some of these results are doubtful; see the notes after them."], "reacting_bonds": {"mechanism_searched": "The molecule's Cl goes to Al. Its H goes to OH, which leaves as H₂O.", "site_and_mechanism": "over two atoms that aren't bonded", "bonds_to_form": ["Al85–Cl133", "O113–H134"], "bonds_to_break": ["Cl133–H134"], "bonds_free_to_break_or_stay": ["O113–Al88"]}, "outcome": "One saddle was found on the path. The step's largest rise is from the path's start to the products apart. Once what leaves is taken away, Cl133 moves by 2.7 Å and bonds to Al88. No path with both motions was calculated, and one may rise higher.", "values": [{"quantity": "barrier, for a later part of the step", "definition": "The energy of the saddle less that of the path's start.", "eV": {"r²SCAN+rVV10": 0.51, "HSE06-D3(BJ)": 0.51, "rev-vdW-DF2": 0.49, "RPBE": 0.59}}, {"quantity": "saddle's energy from the gas, for a later part of the step", "definition": "The energy of the saddle less that of the reactants apart. It's negative where the saddle lies below the gas's level.", "eV": {"r²SCAN+rVV10": -0.36, "HSE06-D3(BJ)": -0.38, "rev-vdW-DF2": -0.32, "RPBE": 0.28}}, {"quantity": "reverse barrier, for a part of the step", "definition": "The energy of the saddle less that of the path's end.", "eV": {"r²SCAN+rVV10": 0.19, "HSE06-D3(BJ)": 0.2, "rev-vdW-DF2": 0.13, "RPBE": -0.24}}, {"quantity": "largest rise", "definition": "Each method's own largest rise from one state to a later one, between the reactants and the products, among the states that it calculated. In r²SCAN+rVV10 it's from the path's start to the products apart.", "eV": {"r²SCAN+rVV10": 0.59, "HSE06-D3(BJ)": 0.51, "rev-vdW-DF2": 0.54, "RPBE": 0.83}}, {"quantity": "reaction energy", "definition": "The energy of the products apart less that of the reactants apart. It's negative where the step releases energy. The surface after was relaxed from this path's end, and may not be in its lowest form.", "eV": {"r²SCAN+rVV10": -0.28, "HSE06-D3(BJ)": -0.41, "rev-vdW-DF2": -0.27, "RPBE": -0.13}}, {"quantity": "reaction energy before anything leaves", "definition": "The energy of the path's end less that of the reactants apart.", "eV": {"r²SCAN+rVV10": -0.55, "HSE06-D3(BJ)": -0.58, "rev-vdW-DF2": -0.45, "RPBE": 0.52}}, {"quantity": "desorption energy of what leaves", "definition": "The energy of the products apart less that of the path's end. It includes the surface's relaxation afterwards, and no barrier to it was searched for.", "eV": {"r²SCAN+rVV10": 0.27, "HSE06-D3(BJ)": 0.17, "rev-vdW-DF2": 0.18, "RPBE": -0.65}}], "notes": ["The first search's path had its top at -0.36 eV from the reactants apart in r²SCAN+rVV10, and a saddle at which none of the step's bonds was clearly changing. So the search was repeated from another seed. That gave a path whose saddles and end reach -0.20 eV, and whose reaction energy, with any further reactions, is -0.03 eV. It was less sound or not clearly better, so this record gives the first. The first's reaction energy, with any further reactions, is -0.28 eV.", "No rate is given, since the barrier or the vibrations that were calculated don't support one."], "states": {"about": "All of these are r²SCAN+rVV10's, unless a key names another method. An atom's number is its place in the cell, and a bonded neighbour is any atom within about 1.3 times the sum of the covalent radii, which at a saddle can be a mere contact. Energies count from the surface before the step, with any arriving gas far away. An imaginary wavenumber is from DFT's curvature along a direction that the optimiser's model gave, so its size is roughly a lower limit. Stiff vibrations are the harmonic ones above 1300 cm⁻¹, of the atoms around the reacting bonds alone. A slab's gap and edges are those of the whole thin slab at its k-points, surface states and underside included, so they aren't the material's own. Where a molecule has no bound empty level, its LUMO is a state of its box. The dipole is the whole cell's, and is positive where its positive end is on top. Bader's charges are from VASP's smooth valence density, in basins that critic2 found, and in tests lay up to 0.23 e from those of our DFT code (about 6% of Si's, and 10% of H's). ", "in_order": [{"state": "the surface before the step", "is": "a minimum", "lengths_Å": {"O113–Al88": 1.76}, "stiff_vibrations_per_cm": [3776, 3797], "bonded_neighbours_Å": {"Al85": "O106 1.75, N84 1.89, N73 1.91, N76 1.91", "Al88": "O113 1.76, N75 1.90, N78 1.90, N76 1.90", "O113": "H121 0.96, Al88 1.76"}, "bader_charges_e": {"Al85": 2.42, "Al88": 2.42, "O113": -1.45}, "gap_eV": {"r²SCAN+rVV10": 3.47, "HSE06-D3(BJ)": 4.01}, "band_edges_from_the_vacuum_eV": {"r²SCAN+rVV10": {"highest_filled": -6.93, "lowest_empty": -3.46}, "HSE06-D3(BJ)": {"highest_filled": -7.56, "lowest_empty": -3.55}}, "dipole_e_Å": -1.46}, {"state": "the arriving gas", "is": "a molecule of HCl", "lengths_Å": {"Cl133–H134": 1.28}, "stiff_vibrations_per_cm": [2979], "bonded_neighbours_Å": {"Cl133": "H134 1.28", "H134": "Cl133 1.28"}, "bader_charges_e": {"Cl133": -0.3, "H134": 0.3}, "homo_lumo_gap_eV": {"r²SCAN+rVV10": 7.79, "HSE06-D3(BJ)": 8.3}}, {"state": "the path's start", "is": "a minimum", "energy_eV": -0.87, "lengths_Å": {"Al85–Cl133": 4.49, "O113–H134": 1.05, "Cl133–H134": 1.77, "O113–Al88": 1.81}, "stiff_vibrations_per_cm": [1574, 2353, 3071, 3614], "bonded_neighbours_Å": {"Al85": "O106 1.73, N84 1.90, N73 1.90, N76 1.91", "Al88": "O113 1.81, N76 1.87, N78 1.88, N75 1.88", "O113": "H121 1.00, H134 1.05, Al88 1.81", "Cl133": "none", "H134": "O113 1.05"}, "bader_charges_e": {"Al85": 2.43, "Al88": 2.43, "O113": -1.46, "Cl133": -0.72, "H134": 0.64, "sum over the atoms from the gas": -0.08}, "gap_eV": {"r²SCAN+rVV10": 3.05, "HSE06-D3(BJ)": 3.56}, "dipole_e_Å": -1.99, "other_bonds_since_the_reactants": "H112–O122 formed, and O111–H112 parted"}, {"state": "the saddle", "is": "a saddle", "energy_eV": -0.36, "lengths_Å": {"Al85–Cl133": 3.79, "O113–H134": 1.04, "Cl133–H134": 1.8, "O113–Al88": 1.82}, "angles_deg": {"H134–Cl133–Al85": 70, "Cl133–H134–O113": 172, "Al88–O113–H134": 124}, "stiff_vibrations_per_cm": [1562, 2376, 2917, 3688], "bonded_neighbours_Å": {"Al85": "O106 1.76, N73 1.89, N76 1.90, N84 1.91", "Al88": "O113 1.82, N76 1.87, N75 1.87, N78 1.87", "O113": "H121 1.01, H134 1.04, Al88 1.82", "Cl133": "none", "H134": "O113 1.04"}, "bader_charges_e": {"Al85": 2.42, "Al88": 2.42, "O113": -1.46, "Cl133": -0.74, "H134": 0.64}, "gap_eV": {"r²SCAN+rVV10": 2.98, "HSE06-D3(BJ)": 3.45}, "dipole_e_Å": -1.81, "other_bonds_since_the_reactants": "Al86–O106 and H112–O122 formed, and O111–H112 parted"}, {"state": "the path's end", "is": "a minimum", "energy_eV": -0.55, "lengths_Å": {"Al85–Cl133": 2.46, "O113–H134": 0.98, "Cl133–H134": 2.25, "O113–Al88": 1.86}, "stiff_vibrations_per_cm": [1561, 2025, 3501, 3808], "bonded_neighbours_Å": {"Al85": "N76 1.91, N73 1.93, N84 1.97, O106 1.92, Cl133 2.46", "Al88": "N76 1.84, N78 1.86, N75 1.87, O113 1.86", "O113": "H134 0.98, H121 1.07, Al88 1.86", "Cl133": "Al85 2.46", "H134": "O113 0.98"}, "bader_charges_e": {"Al85": 2.43, "Al88": 2.42, "O113": -1.43, "Cl133": -0.8, "H134": 0.67}, "gap_eV": {"r²SCAN+rVV10": 3.45, "HSE06-D3(BJ)": 3.94}, "dipole_e_Å": -1.32, "other_bonds_since_the_reactants": "Al86–O106, Al89–O106 and H112–O122 formed, and O111–H112 parted"}, {"state": "the surface after the step", "is": "a minimum", "lengths_Å": {"Al85–Cl133": 3.79}, "stiff_vibrations_per_cm": [3798], "bonded_neighbours_Å": {"Al85": "O106 1.76, N84 1.89, N73 1.90, N76 1.90", "Al88": "N75 1.89, N76 1.89, N78 1.90, Cl133 2.18", "Cl133": "Al88 2.18"}, "bader_charges_e": {"Al85": 2.42, "Al88": 2.4, "Cl133": -0.82}, "gap_eV": {"r²SCAN+rVV10": 3.44, "HSE06-D3(BJ)": 3.96}, "band_edges_from_the_vacuum_eV": {"r²SCAN+rVV10": {"highest_filled": -7.08, "lowest_empty": -3.64}, "HSE06-D3(BJ)": {"highest_filled": -7.74, "lowest_empty": -3.78}}, "dipole_e_Å": -1.55, "other_bonds_since_the_reactants": "Al88–Cl133 and H112–O122 formed, and O111–H112 parted"}, {"state": "the leaving gas", "is": "a molecule of H₂O", "lengths_Å": {"O113–H134": 0.96}, "stiff_vibrations_per_cm": [1629, 3777, 3881], "bonded_neighbours_Å": {"O113": "H121 0.96, H134 0.96", "H134": "O113 0.96"}, "bader_charges_e": {"O113": -1.23, "H134": 0.61}, "homo_lumo_gap_eV": {"r²SCAN+rVV10": 7.2, "HSE06-D3(BJ)": 7.96}}]}, "structures": {"about": "Positions in Å of the reacting groups and the atoms that hold them, with the vacuum along +z. The minima and saddles are r²SCAN+rVV10's. The slab is periodic in its plane, so two bonded atoms may be printed a cell apart.", "the path's start": "N73 -1.77 6.19 14.42; N75 0.88 1.59 14.51; N76 0.91 4.66 14.45; N78 3.62 3.09 14.45; N84 -1.80 3.10 14.46; Al85 -0.88 4.65 15.09; Al88 1.83 3.13 15.02; O106 -0.86 4.80 16.81; O113 2.16 3.30 16.80; H121 2.99 3.79 17.06; Cl133 0.39 2.57 18.86; H134 1.54 3.08 17.61", "the saddle": "N73 -1.86 6.24 14.35; N75 0.88 1.57 14.47; N76 0.94 4.66 14.44; N78 3.60 3.07 14.42; N84 -1.76 3.16 14.51; Al85 -0.87 4.77 15.01; Al88 1.82 3.10 14.98; O106 -0.64 5.78 16.44; O113 2.07 3.16 16.78; H121 2.93 3.63 17.03; Cl133 -0.16 3.51 18.52; H134 1.31 3.34 17.48", "the path's end": "N73 -1.86 6.19 14.45; N75 0.89 1.56 14.48; N76 0.94 4.64 14.46; N78 3.60 3.07 14.41; N84 -1.77 3.14 14.54; Al85 -0.83 4.75 15.20; Al88 1.83 3.10 14.96; O106 -0.08 6.21 16.19; O113 2.12 3.24 16.80; H121 3.04 3.75 16.96; Cl133 -0.83 3.93 17.51; H134 1.39 3.62 17.32"}, "notes_on_the_results": {"doubts": ["The slab is undoped, so the field of the crystal's spontaneous polarisation isn't screened by carriers. Its lowest empty level lies at its back, which narrows its gap and can take an adsorbate's electron.", "At the path's start Cl133–H134 parted already. No saddle was located for that, and one may lie higher.", "By the path's start, H112–O122 formed, and O111–H112 parted too. The equation doesn't show that, and the energies include it.", "At the saddle none of the step's own bonds is clearly forming or breaking: each is either well beyond a bond's length or little changed by the unstable mode, in which H107 moves most. So it's either a very loose saddle or that of another motion on the way, such as a group's turning. Values that rest on it are this path's, and a better path may lie lower."]}, "run_times": ["search for the step's paths with the learned potential PET-MAD and D3(BJ), 2 runs (134 atoms): 4,396 to 15,355 s each on 16 vCPUs (AMD EPYC).", "starts for a second search with the learned potential PET-MAD and D3(BJ), 2 runs (134 atoms): 383 to 485 s each on 8 vCPUs (AMD EPYC).", "searches for saddles and their ends with a learned potential, and not DFT, 2 runs (134 atoms): 81 to 82 s each on one shared H100.", "single points on a second search's paths with the learned potential PET-MAD and D3(BJ), 2 runs (134 atoms): 326 to 557 s each on 4 vCPUs (AMD EPYC).", "r²SCAN+rVV10 relaxation in VASP, with the learned potential PET-MAD choosing the steps, 8 runs (131 to 132 atoms): 215 to 1,559 s each on 32 vCPUs (AMD EPYC, Intel Xeon).", "r²SCAN+rVV10 single point in VASP, after a rough start in RPBE, 14 runs (131 to 134 atoms): 183 to 415 s each on 32 vCPUs (AMD EPYC, Intel Xeon).", "r²SCAN+rVV10 relaxation of a molecule in VASP, with the learned potential PET-MAD choosing the steps, 3 runs (2 to 3 atoms): 57 to 137 s each on 8 vCPUs (AMD EPYC).", "r²SCAN+rVV10 single point of a molecule in VASP, after a rough start in RPBE, 3 runs (2 to 3 atoms): 91 to 119 s each on 8 vCPUs (AMD EPYC).", "r²SCAN+rVV10 search for saddles and their ends in VASP, with the learned potential PET-MAD choosing the steps, 2 runs (134 atoms): 5,188 to 10,342 s each on 32 vCPUs (AMD EPYC, Intel Xeon).", "search for the lowest product with the learned potential PET-MAD and D3(BJ) (134 atoms): 610 s on 16 vCPUs (AMD EPYC).", "first guesses at the step's saddles with the learned potential PET-MAD and D3(BJ) (134 atoms): 687 s on 16 vCPUs (AMD EPYC).", "relaxations with a learned potential, and not DFT (131 atoms): 36 s on one shared H100.", "checks of the proposed structures with the learned potential PET-MAD and D3(BJ) (134 atoms): 47 s on 8 vCPUs (AMD EPYC).", "relaxations with the learned potential PET-MAD and D3(BJ) (131 atoms): 42 s on 8 vCPUs (AMD EPYC).", "rev-vdW-DF2 single point in VASP, after a rough start in RPBE, 10 runs (131 to 134 atoms): 163 to 316 s each on 16 vCPUs (AMD EPYC, Intel Xeon).", "RPBE single point in VASP, after a rough start in RPBE, 10 runs (131 to 134 atoms): 116 to 181 s each on 16 vCPUs (AMD EPYC, Intel Xeon).", "HSE06-D3(BJ) single point in VASP, after a rough start in RPBE, 10 runs (131 to 134 atoms): 377 to 795 s each on 32 vCPUs (AMD EPYC, Intel Xeon).", "rev-vdW-DF2 single point of a molecule in VASP, after a rough start in RPBE, 3 runs (2 to 3 atoms): 24 to 48 s each on 8 vCPUs (AMD EPYC, Intel Xeon).", "RPBE single point of a molecule in VASP, after a rough start in RPBE, 3 runs (2 to 3 atoms): 14 to 26 s each on 8 vCPUs (AMD EPYC, Intel Xeon).", "HSE06-D3(BJ) single point of a molecule in VASP, after a rough start in RPBE, 3 runs (2 to 3 atoms): 19 to 37 s each on 8 vCPUs (AMD EPYC, Intel Xeon).", "r²SCAN+rVV10 force constants by finite differences in VASP, 10 runs (131 to 134 atoms): 2,639 to 9,459 s each on 32 vCPUs (AMD EPYC, Intel Xeon).", "r²SCAN+rVV10 force constants by finite differences in VASP, 3 runs (2 to 3 atoms): 324 to 410 s each on 8 vCPUs (AMD EPYC)."]}